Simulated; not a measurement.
{"material": "amorphous SiO₂/largely crystalline HfO₂ with an oxide layer of 75% Ta and 25% Lu", "family": "dipole layers between amorphous silica and largely crystalline hafnia", "design": {"dopant": "Lu", "codopant": "Ta", "share": 75}, "added_cations_1e14_per_cm2": {"Lu": 1.81, "Ta": 5.44}, "method": "Learned potentials made this structure. NEP89 quenched the two films, and PET-MAD relaxed them, and then, with every mass set to 25 u, melted the middle of the stack at 5000 K, held it at 3200 K for 4.5 ps, cooled it to 1400 K in 9 ps and then to 100 K, and relaxed it. r²SCAN at 500 eV (PAW, Γ point, dipole correction) then relaxed it for up to 12 steps, towards 0.12 eV/Å. Atoms tagged 0 stayed where the potentials put them, and those tagged 2 moved as one body. The undoped stacks' and crystalline oxides' values were calculated beforehand in the DFT code, with the same PAW files. A threshold shift is the vacuum step of a blank, which is the same stack with a layer of HfO₂, less this stack's.", "check_against_measurements": "This method missed its check: for six elements, differences between mean shifts were 0.32 V off, where 0.25 was allowed and predicting no change gives 0.44. That supports a large change's direction, and not its size. The other quantities are unchecked. No measured shift was compared for Lu.", "limits": "There is no silicon channel, gate metal or fixed charge, and the layer was put at the interface by hand. The potentials have no explicit long-range electrostatics. PET-MAD's energies favour large dipoles more than r²SCAN's do, so it probably exaggerates differences between layers. The slab's free faces can set its gap. The melt's height is fixed by an assumed volume for each oxide, which the added thickness mostly repeats.", "note": "This is one small glass. Its step scatters from glass to glass by 0.6 to 1.2 V, depending on the layer, so only the mean of many is a prediction. A state's shares are as the DFT code divides it among the atoms, and another division would give other shares.", "zero_of_the_shifts": "The blank only adds HfO₂ to HfO₂, which should shift nothing, yet its vacuum step lies 0.26 ± 0.05 V from that of the stack with no layer, for an unknown cause. So the zero of these shifts is unsure by about that much, and those from the blank were mostly more negative than the measured ones.", "threshold_shift_of_all_cells_V": {"mean": 0.035, "standard_error": 0.078, "cells": 127, "mean_from_the_stack_with_no_layer": 0.296}, "r2SCAN": {"vacuum_step_hafnia_less_silica_eV": -1.463, "slab_gap_eV": 4.079, "highest_filled_state_shares": {"Si": 0.01, "O": 0.96, "Hf": 0.02, "Lu": 0.0, "Ta": 0.01}, "lowest_empty_state_shares": {"Si": 0.01, "O": 0.35, "Hf": 0.07, "Lu": 0.01, "Ta": 0.57}, "threshold_shift_V": -0.512, "largest_force_left_eV_per_angstrom": 0.075, "dopants": {"Lu": {"effective_coordination_number": 5.06, "oxygen_bond_angstrom": 2.197, "share_of_its_oxygens_on_Si": 0.4, "share_of_its_oxygens_on_Hf": 0.4}, "Ta": {"effective_coordination_number": 4.76, "oxygen_bond_angstrom": 1.925, "share_of_its_oxygens_on_Si": 0.32, "share_of_its_oxygens_on_Hf": 0.4}}, "Si_O_Si_bridges": 42, "oxygens_on_one_Si": 12, "O_O_bonds": 0}, "structure_from_the_learned_potentials": {"cell_angstrom": [10.5, 10.5, 30.0], "elements": "Si Si O O O Si O Si Si O O Si O O Si O O O O O O Si O O Si Si Si Si O O O Si O O O O Si O Si O O O O O Si O O O Si O O Si O Si O O Si O O O Si O Si O O O O O Si O Si O O O O Hf O Hf O Hf O O Hf O Hf Hf O O Hf O O O Hf O Hf O Hf O O O Hf O Hf O Hf Hf O Hf O O O O O O O O O O O O Hf O O O O Hf Hf O O Hf O O O Hf Hf Hf O Hf O O Hf O O O O O O O O O Lu Ta O O Ta Ta O O O O O Ta O Lu O O Ta Ta O O", "tags": "01101100010001111011011010111101100111011111110010010011101000001100010021211111222212222112121221111122111221211121212122121212122221222111221111111111111111111111111111", "positions_angstrom": [[5.265, 9.789, 6.421], [7.448, 5.815, 9.369], [9.263, 6.155, 14.202], [4.364, 3.748, 6.826], [8.435, 5.25, 10.482], [9.822, 5.007, 13.179], [2.082, 4.79, 7.476], [4.171, 7.804, 8.434], [0.012, 1.104, 7.148], [3.245, 9.298, 12.012], [4.382, 6.175, 8.154], [0.307, 8.926, 6.156], [2.952, 1.602, 7.631], [0.35, 9.503, 19.054], [9.086, 8.526, 11.56], [8.524, 4.003, 13.015], [8.166, 7.331, 12.194], [5.263, 8.869, 7.798], [9.419, 2.886, 10.92], [1.805, 10.044, 13.974], [6.665, 4.502, 8.947], [4.076, 8.006, 11.555], [1.771, 2.924, 9.376], [0.81, 10.486, 6.26], [2.225, 1.096, 14.017], [8.231, 9.89, 6.393], [0.403, 9.201, 14.019], [6.657, 6.994, 11.786], [3.661, 6.509, 11.965], [2.739, 1.412, 12.513], [0.596, 0.721, 8.646], [8.127, 2.846, 11.943], [10.364, 5.203, 16.346], [3.448, 6.298, 5.785], [4.139, 8.991, 5.495], [7.981, 9.736, 11.618], [3.508, 0.351, 11.578], [6.798, 2.895, 11.015], [2.056, 1.378, 8.964], [9.809, 10.275, 14.577], [9.397, 8.238, 9.992], [6.036, 8.166, 16.673], [6.525, 6.894, 10.154], [6.06, 5.668, 12.459], [9.81, 4.421, 10.471], [5.132, 0.524, 11.856], [1.498, 8.148, 5.365], [10.365, 4.466, 8.953], [8.984, 5.923, 15.802], [6.758, 9.815, 5.735], [2.825, 8.132, 7.576], [5.794, 3.488, 9.89], [8.307, 6.558, 8.246], [2.994, 7.885, 5.968], [4.009, 8.115, 9.961], [2.949, 0.59, 10.069], [4.519, 5.094, 12.187], [8.932, 0.849, 6.785], [10.37, 8.792, 12.488], [9.318, 9.075, 5.467], [3.603, 5.219, 7.046], [0.397, 2.699, 7.038], [4.455, 2.186, 7.432], [5.073, 0.924, 6.596], [4.627, 4.254, 10.749], [0.013, 5.238, 11.696], [5.297, 2.321, 8.832], [10.45, 8.149, 7.575], [1.056, 3.74, 8.146], [5.634, 8.26, 12.126], [9.045, 8.014, 8.404], [8.076, 9.159, 7.826], [2.07, 5.66, 24.575], [8.787, 7.134, 16.82], [9.065, 5.66, 24.572], [9.401, 2.967, 19.366], [1.209, 0.066, 16.681], [3.662, 5.926, 20.579], [6.092, 3.191, 17.154], [7.324, 0.153, 20.411], [9.058, 2.851, 24.631], [2.064, 0.41, 24.581], [0.316, 1.702, 24.209], [0.32, 0.448, 22.625], [0.163, 0.321, 20.541], [9.072, 9.539, 23.112], [9.07, 0.411, 24.583], [0.315, 3.174, 22.823], [3.817, 6.95, 24.207], [6.629, 9.876, 14.484], [1.902, 7.117, 20.62], [5.567, 8.1, 24.634], [7.41, 5.503, 20.36], [5.563, 0.41, 24.568], [3.071, 0.902, 17.002], [7.325, 0.443, 22.625], [2.068, 4.288, 23.104], [9.208, 4.521, 20.998], [8.964, 6.861, 19.916], [2.123, 9.93, 20.954], [5.356, 3.295, 19.06], [5.562, 9.776, 21.024], [9.062, 4.285, 23.105], [7.303, 5.696, 22.625], [0.282, 5.87, 20.366], [3.99, 0.5, 20.496], [3.789, 2.594, 17.761], [5.56, 4.29, 23.108], [2.07, 2.852, 24.632], [9.462, 1.52, 18.057], [2.067, 8.102, 24.633], [7.329, 9.652, 18.623], [3.6, 2.418, 20.216], [0.576, 4.348, 13.917], [7.322, 8.42, 22.822], [8.861, 1.563, 20.659], [5.562, 5.658, 24.586], [0.671, 7.176, 18.326], [3.805, 0.441, 22.62], [3.735, 4.84, 18.909], [5.568, 9.531, 23.104], [5.56, 2.85, 24.632], [0.358, 4.45, 18.947], [3.818, 8.416, 22.814], [9.019, 9.576, 20.976], [3.812, 1.701, 24.201], [2.184, 3.35, 19.037], [3.814, 3.164, 22.806], [5.506, 4.664, 20.894], [7.316, 6.949, 24.209], [0.32, 8.42, 22.812], [0.322, 5.697, 22.62], [7.31, 3.17, 22.813], [9.318, 8.267, 18.364], [0.32, 6.954, 24.203], [2.069, 9.538, 23.106], [3.821, 5.693, 22.623], [2.21, 8.47, 19.093], [5.142, 0.244, 16.9], [2.04, 4.592, 20.918], [7.313, 1.704, 24.203], [9.072, 8.1, 24.635], [2.355, 4.685, 15.92], [7.488, 3.814, 19.258], [7.827, 1.529, 12.86], [9.462, 2.729, 15.801], [3.423, 1.491, 15.073], [3.965, 4.322, 13.436], [0.753, 7.923, 14.919], [1.439, 2.532, 17.208], [4.353, 3.796, 15.416], [6.756, 9.968, 16.689], [5.896, 1.498, 19.782], [4.842, 5.646, 16.447], [0.801, 3.603, 15.65], [7.397, 3.002, 15.84], [4.14, 7.566, 19.543], [9.035, 9.649, 16.894], [6.337, 6.316, 18.875], [3.246, 10.298, 18.736], [6.198, 2.968, 14.51], [4.992, 6.975, 17.653], [7.792, 4.872, 15.929], [1.551, 6.687, 16.324], [0.85, 2.091, 19.956], [7.691, 1.079, 16.134], [9.971, 0.72, 16.3], [6.732, 0.012, 12.78], [3.128, 7.757, 17.321], [0.974, 1.925, 14.598]]}, "structure_after_r2SCAN": {"cell_angstrom": [10.5, 10.5, 30.0], "elements": "Si Si O O O Si O Si Si O O Si O O Si O O O O O O Si O O Si Si Si Si O O O Si O O O O Si O Si O O O O O Si O O O Si O O Si O Si O O Si O O O Si O Si O O O O O Si O Si O O O O Hf O Hf O Hf O O Hf O Hf Hf O O Hf O O O Hf O Hf O Hf O O O Hf O Hf O Hf Hf O Hf O O O O O O O O O O O O Hf O O O O Hf Hf O O Hf O O O Hf Hf Hf O Hf O O Hf O O O O O O O O O Lu Ta O O Ta Ta O O O O O Ta O Lu O O Ta Ta O O", "tags": "01101100010001111011011010111101100111011111110010010011101000001100010021211111222212222112121221111122111221211121212122121212122221222111221111111111111111111111111111", "positions_angstrom": [[5.265, 9.789, 6.421], [7.456, 5.808, 9.368], [9.13, 5.977, 14.211], [4.364, 3.748, 6.826], [8.434, 5.227, 10.475], [9.74, 4.864, 13.176], [2.082, 4.79, 7.476], [4.171, 7.804, 8.434], [0.012, 1.104, 7.148], [3.191, 9.228, 11.998], [4.382, 6.175, 8.154], [0.307, 8.926, 6.156], [2.952, 1.602, 7.631], [0.132, 9.207, 19.038], [9.059, 8.445, 11.548], [8.446, 3.876, 12.966], [8.149, 7.256, 12.205], [5.263, 8.869, 7.798], [9.376, 2.813, 10.855], [1.75, 9.858, 13.991], [6.665, 4.502, 8.947], [4.054, 7.958, 11.549], [1.777, 2.924, 9.374], [0.81, 10.486, 6.26], [2.136, 0.916, 13.993], [8.231, 9.89, 6.393], [0.344, 9.017, 13.999], [6.637, 6.945, 11.79], [3.639, 6.46, 11.947], [2.655, 1.283, 12.508], [0.596, 0.721, 8.646], [8.094, 2.719, 11.892], [10.177, 4.928, 16.335], [3.448, 6.298, 5.785], [4.139, 8.991, 5.495], [7.943, 9.638, 11.585], [3.472, 0.276, 11.556], [6.765, 2.827, 10.986], [2.056, 1.378, 8.964], [9.712, 10.054, 14.555], [9.401, 8.194, 9.986], [5.847, 7.863, 16.597], [6.524, 6.874, 10.159], [6.034, 5.621, 12.459], [9.784, 4.361, 10.462], [5.085, 0.454, 11.836], [1.498, 8.148, 5.365], [10.365, 4.466, 8.953], [8.801, 5.649, 15.778], [6.758, 9.815, 5.735], [2.825, 8.132, 7.576], [5.794, 3.48, 9.878], [8.307, 6.558, 8.246], [2.994, 7.885, 5.968], [4.023, 8.11, 9.96], [2.939, 0.564, 10.052], [4.502, 5.048, 12.172], [8.932, 0.849, 6.785], [10.368, 8.675, 12.444], [9.318, 9.075, 5.467], [3.603, 5.219, 7.046], [0.397, 2.699, 7.038], [4.455, 2.186, 7.432], [5.073, 0.924, 6.596], [4.616, 4.233, 10.727], [-0.024, 5.129, 11.722], [5.297, 2.321, 8.832], [10.45, 8.149, 7.575], [1.056, 3.74, 8.146], [5.611, 8.216, 12.129], [9.045, 8.014, 8.404], [8.076, 9.159, 7.826], [1.834, 5.332, 24.561], [8.55, 6.844, 16.8], [8.83, 5.332, 24.557], [9.168, 2.663, 19.379], [1.03, -0.204, 16.665], [3.429, 5.593, 20.556], [5.868, 2.932, 17.126], [7.086, -0.186, 20.384], [8.823, 2.523, 24.617], [1.829, 0.082, 24.567], [0.081, 1.374, 24.195], [0.085, 0.12, 22.611], [-0.067, -0.005, 20.538], [8.836, 9.211, 23.097], [8.835, 0.083, 24.568], [0.08, 2.846, 22.808], [3.582, 6.622, 24.193], [6.552, 9.694, 14.436], [1.662, 6.79, 20.574], [5.331, 7.772, 24.62], [7.177, 5.205, 20.332], [5.327, 0.082, 24.553], [2.91, 0.583, 16.971], [7.09, 0.115, 22.611], [1.833, 3.96, 23.09], [8.97, 4.203, 20.996], [8.773, 6.533, 19.875], [1.897, 9.603, 20.938], [5.132, 2.966, 19.041], [5.334, 9.445, 21.01], [8.827, 3.957, 23.091], [7.068, 5.368, 22.611], [0.054, 5.538, 20.378], [3.767, 0.184, 20.483], [3.574, 2.24, 17.786], [5.325, 3.962, 23.094], [1.834, 2.524, 24.618], [9.228, 1.293, 18.018], [1.832, 7.774, 24.619], [7.118, 9.345, 18.579], [3.378, 2.093, 20.225], [0.455, 4.174, 13.935], [7.086, 8.092, 22.808], [8.626, 1.222, 20.629], [5.327, 5.33, 24.572], [0.484, 6.912, 18.22], [3.57, 0.113, 22.606], [3.501, 4.502, 18.902], [5.332, 9.204, 23.09], [5.324, 2.522, 24.618], [0.133, 4.14, 18.95], [3.583, 8.089, 22.8], [8.785, 9.242, 20.96], [3.577, 1.373, 24.187], [1.954, 3.016, 19.036], [3.579, 2.836, 22.792], [5.279, 4.352, 20.872], [7.081, 6.622, 24.195], [0.085, 8.092, 22.798], [0.086, 5.37, 22.606], [7.074, 2.842, 22.798], [9.137, 7.944, 18.334], [0.085, 6.626, 24.189], [1.833, 9.21, 23.092], [3.586, 5.366, 22.609], [1.989, 8.162, 19.06], [4.942, -0.094, 16.838], [1.81, 4.263, 20.917], [7.077, 1.376, 24.189], [8.837, 7.772, 24.62], [2.194, 4.36, 15.91], [7.258, 3.522, 19.243], [7.798, 1.392, 12.793], [9.277, 2.414, 15.71], [3.307, 1.3, 15.075], [3.94, 4.248, 13.402], [0.663, 7.706, 14.856], [1.214, 2.244, 17.196], [4.191, 3.539, 15.35], [6.578, 9.663, 16.641], [5.673, 1.17, 19.758], [4.634, 5.367, 16.458], [0.606, 3.313, 15.636], [7.211, 2.713, 15.835], [3.901, 7.238, 19.518], [8.86, 9.358, 16.868], [6.125, 6.063, 18.88], [3.04, 9.992, 18.721], [6.048, 2.637, 14.474], [4.795, 6.717, 17.629], [7.614, 4.585, 15.855], [1.41, 6.399, 16.242], [0.613, 1.759, 19.943], [7.49, 0.803, 16.179], [9.785, 0.427, 16.313], [6.67, -0.118, 12.748], [2.946, 7.503, 17.276], [0.869, 1.739, 14.512]]}, "run_times": ["melt and quench of 2 cells with the learned potential PET-MAD, 64 runs (170 atoms): 3,289 to 6,056 s each on 4 vCPUs (AMD EPYC, Intel Xeon).", "r²SCAN relaxation, 127 runs (170 atoms): 133 to 1,243 s each on 16 vCPUs (AMD EPYC, Intel Xeon).", "HSE06 single point, 4 runs (170 atoms): 658 to 1,104 s each on 16 vCPUs (AMD EPYC, Intel Xeon)."]}